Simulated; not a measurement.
{"formula": "Sc2Hf5Zr4", "space_group": "C2/m", "property": "relaxed structure and formation energy", "method": {"name": "r²SCAN", "program": "dft", "known_error": "On alloys and other crystals with few anions or none in our tests, it missed measured formation enthalpies by 0.05 eV per atom and volumes by 1.5% on average. Its competing phases and elements may have used any of our builds. Put on one zero, their energies agreed within 0.13 meV per atom in nine of ten, but about one magnetic run in fifty ended in another state."}, "notes": ["A learned potential took the relaxation's first steps, and DFT finished it. No distortion of lower symmetry was looked for, except any that an order of spins or orbitals brings, so the crystal may be unstable against one.", "The values with spin–orbit coupling rest on a further run, with no atom moved. All the others leave it out.", "The hull is built from a list of measured and predicted phases of these elements, in the same method. Most of those were relaxed by a learned potential and then loosely by DFT, which in a few left the potential's cell as it was.", "In our tests the cohesive energies of 22 transition metals missed by 0.4 eV per atom on average, and a compound carries its elements' errors in proportion.", "The states at the Fermi level are averaged over about 0.1 eV.", "A label such as Hf1 counts that element's sites, in the structure's order.", "The formation energy is relative to hcp Sc (ferromagnetic in r²SCAN, unlike the real metal; the moments lower that metal by about 40 meV per Sc atom), hcp Hf and ω-Zr (lower in r²SCAN than its usual form).", "Our list of phases has no other structure of this formula, so none was compared."], "structure": {"cell": {"a": 16.311, "b": 4.505, "c": 7.154, "beta": 105.49}, "sites": [["Sc", "4i", 0.0926, 0, 0.4518], ["Hf", "2a", 0, 0, 0], ["Hf", "4i", 0.2697, 0, 0.3646], ["Hf", "4i", 0.3635, 0, 0.8153], ["Zr", "4i", 0.1817, 0, 0.9132], ["Zr", "4i", 0.4531, 0, 0.2608]], "relaxed_in": "r²SCAN", "before_relaxation": {"source": "a calculated one from the Alexandria database", "space_group": "C2/m", "cell": {"a": 16.302, "b": 4.483, "c": 7.147, "beta": 105.27}, "sites": [["Sc", "4i", 0.0924, 0, 0.452], ["Hf", "2a", 0, 0, 0], ["Hf", "4i", 0.27, 0, 0.3651], ["Hf", "4i", 0.3638, 0, 0.8147], ["Zr", "4i", 0.1818, 0, 0.9129], ["Zr", "4i", 0.4534, 0, 0.2626]]}}, "values": {"formation_energy_eV_per_atom": 0.083, "energy_above_hull_meV_per_atom": 102, "cohesive_energy_eV_per_atom": 5.61, "band_gap_eV": 0.0, "states_at_fermi_level_per_eV_per_atom": 1.48, "unenhanced_sommerfeld_coefficient_mJ_per_K2_per_mol_of_atoms": 3.49, "density_g_per_cm3": 8.83, "volume_Å3_per_atom": 23.03, "magnetic_order": "none", "formation_energy_with_spin_orbit_eV_per_atom": 0.079, "band_gap_with_spin_orbit_eV": 0.0, "states_at_fermi_level_with_spin_orbit_per_eV_per_atom": 1.46, "dimensions_of_bonding": 3, "is_polar": false, "nearest_neighbours_Å": {"Sc–Hf": 3.11, "Hf–Zr": 3.13, "Zr–Zr": 3.16}, "neighbours": {"Sc": "6 Hf at 3.11 to 3.20 Å, 5 Zr (3 at 3.23 and 2 at 3.27 Å) and 1 Sc at 3.27 Å [cuboctahedron]", "Hf1": "6 Zr (4 at 3.15 and 2 at 3.19 Å), 2 Sc at 3.18 Å and 4 Hf at 3.19 Å [cuboctahedron]", "Hf2": "3 Sc (1 at 3.11 and 2 at 3.20 Å), 5 Hf (4 at 3.15 and 1 at 3.18 Å) and 4 Zr (1 at 3.16, 2 at 3.24 and 1 at 3.27 Å) [cuboctahedron]", "Hf3": "5 Zr at 3.13 to 3.22 Å, 5 Hf (2 at 3.15, 1 at 3.18 and 2 at 3.19 Å) and 2 Sc at 3.16 Å [cuboctahedron]", "Zr1": "4 Zr (2 at 3.16 and 2 at 3.18 Å), 7 Hf at 3.16 to 3.24 Å and 1 Sc at 3.23 Å [cuboctahedron]", "Zr2": "5 Hf at 3.13 to 3.27 Å, 3 Zr (2 at 3.16 and 1 at 3.36 Å) and 4 Sc (2 at 3.23 and 2 at 3.27 Å) [cuboctahedron]"}, "lowest_mixture_of_other_formulas": [{"formula": "HfZr2", "space_group": "P6/mmm", "share_of_atoms": 0.545, "formation_energy_eV_per_atom": -0.03, "structure_is_from": "OQMD"}, {"formula": "ScHf5", "space_group": "P-62m", "share_of_atoms": 0.327, "formation_energy_eV_per_atom": -0.006, "structure_is_from": "the Materials Project"}, {"formula": "Sc", "share_of_atoms": 0.127}], "energy_above_that_mixture_meV_per_atom": 102}, "notes_on_the_results": {"notes": ["No lower state came from starting with parallel or opposed spins."]}, "run_times": {"relaxation_and_ground_state": ["The learned potential PET-MAD, first guess at the structure, which DFT may not use (11 atoms): 10 s on 4 vCPUs (AMD EPYC).", "r²SCAN single point, 4 runs (11 atoms): from 25 s (162 k-points, light settings) to 62 s (48 k-points, spin-polarised) on 4 vCPUs (Intel Xeon), summing to 2.4 min.", "r²SCAN single point, 17 runs: from 8 s (11 atoms, 135 k-points, spin-polarised, light settings) to 2.6 min (22 atoms, 96 k-points, spin-polarised, light settings) on 16 vCPUs, summing to 9.6 min.", "r²SCAN relaxation (11 atoms, 160 k-points, 6 steps): 14 s on 16 vCPUs (AMD EPYC).", "r²SCAN single point with band energies (11 atoms, 200 k-points, bands at 278 k-points): 28 s on 16 vCPUs (Intel Xeon).", "r²SCAN single point with density of states (11 atoms, 80 k-points, 640-point k-mesh for the density of states): 16 s on 16 vCPUs (Intel Xeon).", "r²SCAN+SOC single point with density of states (11 atoms, 80 k-points, 640-point k-mesh for the density of states): 86 s on 16 vCPUs (Intel Xeon).", "Together these used 3.4 vCPU-hours."]}}